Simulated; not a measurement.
{"formula": "DyTmO2(OH)2", "space_group": "Pm", "property": "effective masses", "method": {"name": "r²SCAN without spin–orbit coupling or phonons, as the bare bands' conductivity masses, averaged over each edge's carriers at 300 K", "program": "Our DFT code and BoltzTraP2 26.3.1", "known_error": "We have no test with 4f electrons in the core, and in our tests against HSE06 with spin–orbit coupling, r²SCAN's mean masses were 8% off for the electrons of 12 semiconductors and 13% off for the holes of nine, which were mostly too light."}, "notes": ["A carrier's mass is the harmonic mean over directions.", "The distance to the next band is the least at one k-point, among the states within 0.1 eV of the edge.", "Real 4f levels, which are left out, can lie within the gap, and then take the place of a band edge.", "Coordinates of k are in the reciprocal axes of the conventional cell.", "The remaining notes are on the crystal's structure and ground state.", "Dy and Tm are calculated as trivalent, with their 4f electrons held in the core, so those moments and levels are left out. Their PAW files are pslibrary's, regenerated with an added f projector that was set by agreement with VASP.", "Tm's empty 4f level may really lie below the conduction band, and narrow the gap.", "The gap in r²SCAN is usually too narrow, unless a real 4f level lies inside it."], "structure": {"cell": {"a": 4.266, "b": 3.591, "c": 5.899, "beta": 109.12}, "sites": [["Dy", "1a", 0, 0, 0], ["Tm", "1b", 0.3342, 0.5, 0.6219], ["O", "1a", 0.42, 0, 0.377], ["O", "1a", 0.4308, 0, 0.8575], ["O", "1b", 0.8978, 0.5, 0.7546], ["O", "1b", 0.9202, 0.5, 0.2532], ["H", "1a", 0.6543, 0, 0.4018], ["H", "1b", 0.6904, 0.5, 0.2427]], "relaxed_in": "r²SCAN", "starting_structure": "a calculated one from the Open Quantum Materials Database"}, "values": {"electron_mass_mₑ": 0.47, "electron_masses_by_direction_mₑ": {"along b": 0.4, "normal to the bc plane": 0.49, "along c": 0.54}, "electron_density_of_states_mass_mₑ": 0.46, "effective_density_of_conduction_states_at_300_K_per_cm3": 7.9e+18, "conduction_bottom_at": "Γ", "distance_to_the_next_conduction_band_eV": 0.56, "hole_mass_mₑ": 1.6, "hole_masses_by_direction_mₑ": {"along a": 0.88, "along b": 1.4, "normal to the ab plane": 16}, "hole_density_of_states_mass_mₑ": 2.4, "effective_density_of_valence_states_at_300_K_per_cm3": 9.1e+19, "valence_top_at": "zone-boundary point k = (0, 0, 0.5)", "distance_to_the_next_valence_band_eV": 0.38}, "ground_state": {"method": "r²SCAN", "program": "our DFT code", "energy_above_hull_meV_per_atom": 1, "magnetic_order_without_4f_moments": "none"}, "run_times": {"this_property": ["Our DFT code, r²SCAN single point with band energies, 5 runs (8 atoms, 96 k-points): from 14 s (bands at 256 k-points) to 27 s (bands at 292 k-points) on 4 vCPUs (Intel Xeon), summing to 92 s.", "BoltzTraP2, band interpolation and Boltzmann transport (8 atoms, 3 bands, 678 irreducible k-points): 12 s on 4 vCPUs (AMD EPYC).", "Together these used 6.9 vCPU-minutes."]}}